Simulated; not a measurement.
{"formula": "La2NiIn", "space_group": "P4/mmm", "property": "optical response and colour of a metal", "method": {"name": "r²SCAN", "program": "dft", "known_error": "In our tests on 21 metals, its reflectance near 633 nm missed the measured one by 4 percentage points in the median, but by 19 to 28 in copper, TiN and AuAl₂, and in an earlier test by 38 in VN."}, "notes": ["The spectrum is that of independent particles, without local fields or spin–orbit coupling. The free electrons' damping isn't calculated, but taken as 0.1 eV. The transitions between bands are smeared by 0.1 eV, and their lifetimes, which would smooth peaks and dips, are left out.", "A reflectance is a flat surface's at normal incidence, and the colour is that of its mirror reflection in daylight. They and ε are means over polarisations. The film is free-standing and has that mean ε, and the sunlight is AM1.5G. The sphere is far smaller than the wavelength, and a value for a range is a mean over photon energy. The dip is the lowest clear local minimum from 390 to 750 nm, and its place is only rough.", "r²SCAN misplaces the f levels of La, so the transitions from or to them are unreliable.", "The lowest plasmon is taken as the first energy at which ε₁ rises through zero with an ε₂ under 2, or under 5 if that zero is sharp. The strongest peak of energy loss can lie far higher. Over 8 eV ε₁ often grazes zero, so the plasmon can be many eV wide, and another zero could have counted. Its energy hasn't been tested against measurement."], "structure": {"cell": {"a": 3.608, "c": 8.081}, "sites": [["La", "2g", 0, 0, 0.2078], ["Ni", "1c", 0.5, 0.5, 0], ["In", "1d", 0.5, 0.5, 0.5]], "relaxed_in": "r²SCAN", "starting_structure": "a calculated one from the Alexandria database"}, "values": {"unscreened_plasma_energy_of_free_electrons_eV": 4.49, "least_unscreened_plasma_energy_over_polarisations_eV": 4.33, "polarisation_of_plasmon_and_onset": "none, as they are those of the mean ε", "lowest_plasmon_eV": 11.48, "interband_onset_eV": null, "reflectance_percent": {"450 nm": 53, "550 nm": 62, "633 nm": 59, "650 nm": 58}, "permittivity_at_633_nm": {"ε1": -2.8, "ε2": 24}, "dip_in_reflectance": {"wavelength_nm": 390, "reflectance_percent": 46}, "interband_ε2": {"0.5 eV": 35, "0.75 eV": 35, "1 eV": 36, "1.25 eV": 29, "1.5 eV": 23, "2 eV": 24, "3 eV": 11, "5 eV": 6.7}, "plasmonic_quality_−ε1/ε2_at_633_nm": 0.11, "colour_CIELAB": {"L*": 82, "a*": -3, "b*": 7, "C*": 7}, "sunlight_absorbed_by_an_opaque_piece_percent": 40, "daylight_through_a_10_nm_film_percent": 22, "width_of_hyperbolic_range_eV": 0.0, "absorption_of_a_small_sphere_in_water_um2_per_um3": {"400 to 700 nm": 17, "700 to 1350 nm": 5.2}, "mean_interband_ε2_from_800_to_2500_nm": 32}, "ground_state": {"method": "r²SCAN", "program": "dft", "energy_above_hull_meV_per_atom": 85, "magnetic_order": "none"}, "notes_on_the_results": {"notes": ["The free electrons' plasma energy is 4.49 eV (4.6 across c and 4.3 along c). With the transitions between bands, the lowest plasmon lies at 11.48 eV, where the mean ε₁ rises through zero and ε₂, with the free electrons' part, is 0.43.", "The mean ε₂ of the transitions between bands is already over 1 at 0.3 eV, the lowest energy that is looked at, so no onset is given. A clear window, in which it stays under 1 just above the plasmon, is looked for only where the plasmon lies under 5 eV.", "At 633 nm, depending on the polarisation, it reflects 58% across c and 61% along c, a contrast of 3 points.", "The absorption of a small sphere of it in water has no strong, clear peak between 0.5 and 5 eV, but rises to 80 μm² per μm³ by 5 eV. The sphere's plasmon needs ε₁ near −3.5 and a small ε₂.", "From 1.44 eV to 1.74 eV, ε₁ is negative for one polarisation and positive for another. But to count as hyperbolic it has to be larger in size than ε₂ in both, and no such range is 0.05 eV wide. Within that stretch it comes nearest at 1.56 eV, where ε is −4.1 + 23i across c and 2.8 + 24i along c."]}, "run_times": {"this_property": ["r²SCAN single point with independent-particle optics (4 atoms, 576 k-points, 88 bands, k·p interpolation between the k-points): 43 s on 4 vCPUs (AMD EPYC)."]}}